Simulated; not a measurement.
{"formula": "C7H5ClN2O3", "space_group": "P2_1/c", "property": "band gap", "method": {"name": "HSE06, without phonons or spin–orbit coupling, but for the values that name the coupling", "program": "dft", "known_error": ""}, "notes": ["HSE06's band edges were sought on its k-mesh, at points where the ground state's bands lie at or near their edges, and where its own levels pointed to a narrower gap. So a place that symmetry doesn't fix is usually taken from those bands, and is only rough.", "Coordinates of k are in the reciprocal axes of the conventional cell."], "structure": {"cell": {"a": 8.879, "b": 7.16, "c": 13.571, "beta": 118.94}, "sites": [["C", "4e", 0.0229, 0.2142, 0.4801], ["C", "4e", 0.0582, 0.6303, 0.3939], ["C", "4e", 0.103, 0.7086, 0.4992], ["C", "4e", 0.1141, 0.1322, 0.189], ["C", "4e", 0.1944, 0.2155, 0.5623], ["C", "4e", 0.2389, 0.2076, 0.1676], ["C", "4e", 0.3216, 0.1269, 0.5344], ["H", "4e", 0.014, 0.6533, 0.1014], ["H", "4e", 0.1486, 0.0773, 0.2717], ["H", "4e", 0.3709, 0.2085, 0.2353], ["H", "4e", 0.4242, 0.5974, 0.9154], ["H", "4e", 0.4693, 0.7422, 0.8291], ["O", "4e", 0.2697, 0.0259, 0.4495], ["O", "4e", 0.3068, 0.6761, 0.1699], ["O", "4e", 0.3903, 0.6197, 0.5893], ["N", "4e", 0.2791, 0.717, 0.5915], ["N", "4e", 0.488, 0.1563, 0.6037], ["Cl", "4e", 0.2015, 0.537, 0.3567]], "relaxed_in": "r²SCAN+rVV10", "starting_structure": "a measured one from the Crystallography Open Database"}, "values": {"band_gap_eV": 3.55, "gap_type": "direct", "valence_top_at": "near k = (0.36, 0.38, −0.06)", "conduction_bottom_at": "near k = (0.36, 0.38, −0.06)", "least_direct_gap_eV": 3.55, "band_gap_with_spin_orbit_eV": 3.55}, "ground_state": {"method": "r²SCAN+rVV10", "program": "dft", "energy_above_hull_meV_per_atom": 408, "band_gap_eV": 2.66, "magnetic_order": "none"}, "notes_on_the_results": {"notes": ["The conduction bands are as low at the zone-boundary point k = (0.5, 0.5, 0), to within 0.01 eV.", "Spin–orbit coupling doesn't change the gap in r²SCAN on this structure, and so is taken not to change HSE06's.", "The remaining notes are on the crystal's structure and ground state.", "Its volume ends 7% smaller than in the measured structure from which it began. The calculation leaves out thermal and zero-point expansion."]}, "run_times": {"this_property": ["HSE06 single point with band energies (72 atoms, 18 k-points, bands at 8 k-points): 52 s on 32 vCPUs (Intel Xeon).", "r²SCAN single point, 2 runs (72 atoms): 11 s (18 k-points) and 38 s (60 k-points) on 16 vCPUs (Intel Xeon).", "r²SCAN single point with band energies, 3 runs (72 atoms, 18 k-points): from 18 s (bands at 61 k-points) to 33 s (bands at 32 k-points) on 16 vCPUs, summing to 69 s.", "r²SCAN+SOC single point with band energies (72 atoms, 18 k-points, with a search for the band edges over many further k-points): 61 s on 16 vCPUs (Intel Xeon).", "Together these used 75 vCPU-minutes.", "Of these, the runs added for a study of the band edges with spin–orbit coupling (methods run: r²SCAN, r²SCAN+SOC) used 48 vCPU-minutes.", "A calculation may also rest on runs that weren't added for it."]}}